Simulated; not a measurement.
{"material": "amorphous Si₆₇B₁₉Al₈Ca₆ oxynitride with 55% N", "nominal_atomic_percent": {"Al": 3.31, "B": 7.87, "Ca": 2.48, "N": 32.23, "O": 26.37, "Si": 27.74}, "how_its_cells_were_made": "The learned potential PET-MAD-S 1.6 cooled 6 melts of about 99 atoms (starting temperature 3800 to 4400 K) at 110 to 120 K/ps, with its pressure corrected to DFT's, to 45% of their starting temperature, and then to 300 K in a few ps. VASP, in r²SCAN+rVV10 without spin, then relaxed each glass's atoms and volume at 0 K. Springs kept the hot anions from pairing. So fast a quench leaves more disorder than a real glass has, and the composition may really crystallise or unmix.", "caution": "Some of these results are doubtful; see the notes after them.", "cell": "Number 6 of 6. One cell's values scatter about the glass's.", "atoms_in_the_cell": {"Al": 4, "B": 8, "Ca": 2, "N": 32, "O": 26, "Si": 27}, "structure": {"method": "A learned potential's quench, last relaxed in r²SCAN+rVV10 by our DFT code.", "cubic_cell_side_angstrom": 10.516, "positions_angstrom": {"Al": [[0.01, 8.99, 9.46], [9.44, 0.32, 4.59], [4.6, 7.32, 0.33], [3.7, 9.35, 4.85]], "B": [[4.15, 7.23, 2.95], [8.08, 3.78, 4.56], [0.39, 2.69, 5.19], [8.4, 5.52, 0.98], [2.49, 6.28, 1.73], [2.53, 5.9, 3.64], [1.52, 0.52, 10.41], [6.9, 4.6, 9.69]], "Ca": [[5.64, 4.45, 2.19], [10.16, 7.32, 6.35]], "N": [[4.29, 3.41, 5.29], [3.01, 0.86, 4.0], [1.58, 8.37, 8.5], [5.48, 9.64, 4.43], [6.37, 10.02, 1.71], [7.33, 7.75, 3.68], [4.76, 5.97, 9.56], [5.8, 1.43, 6.4], [3.61, 5.89, 2.6], [7.94, 6.36, 6.08], [3.68, 3.12, 2.57], [3.65, 3.68, 0.02], [2.07, 0.51, 8.97], [9.76, 8.3, 2.22], [1.81, 5.45, 8.85], [0.36, 1.31, 5.23], [2.69, 6.65, 0.35], [7.93, 3.55, 6.01], [9.33, 0.44, 2.71], [2.17, 9.63, 6.02], [9.63, 5.46, 1.59], [4.84, 8.92, 10.06], [2.09, 1.4, 1.01], [5.18, 7.68, 2.09], [4.07, 2.62, 8.3], [5.29, 1.19, 0.15], [7.07, 5.14, 8.34], [7.83, 0.79, 5.21], [7.28, 5.26, 0.41], [0.47, 10.13, 0.29], [2.8, 1.64, 6.53], [1.46, 6.35, 2.72]], "O": [[6.3, 3.37, 9.84], [1.47, 4.11, 1.23], [3.64, 9.96, 1.73], [0.52, 3.91, 5.16], [3.48, 7.93, 3.91], [1.15, 2.98, 8.19], [5.61, 1.7, 3.76], [9.54, 9.1, 4.93], [8.23, 1.54, 7.87], [7.36, 2.19, 1.75], [5.42, 5.95, 4.62], [10.51, 7.29, 10.06], [9.26, 9.59, 8.45], [1.26, 9.94, 2.81], [9.76, 6.71, 4.08], [6.65, 10.03, 8.33], [8.77, 2.9, 3.79], [4.58, 5.47, 6.98], [8.03, 0.59, 10.3], [5.87, 7.64, 7.81], [9.84, 5.07, 7.51], [2.76, 5.61, 4.94], [9.87, 2.69, 1.41], [4.11, 9.56, 7.61], [10.1, 4.16, 9.84], [7.51, 4.86, 3.87]], "Si": [[8.08, 0.15, 8.72], [4.9, 10.11, 0.73], [8.97, 8.15, 3.76], [6.18, 0.61, 4.88], [5.4, 9.04, 8.47], [0.47, 4.41, 8.51], [10.42, 4.08, 0.9], [10.4, 9.88, 1.9], [2.47, 9.63, 7.78], [10.37, 6.7, 2.54], [6.12, 8.84, 2.97], [4.26, 5.1, 5.44], [6.87, 0.91, 0.87], [2.7, 3.0, 1.27], [8.18, 4.99, 7.02], [1.95, 0.71, 5.42], [4.86, 2.63, 9.81], [4.1, 2.31, 3.91], [7.06, 6.31, 4.67], [7.5, 1.9, 6.46], [3.27, 5.19, 9.82], [4.39, 2.31, 6.65], [8.84, 2.02, 2.43], [2.43, 1.98, 8.14], [5.62, 6.07, 8.1], [2.49, 0.38, 2.38], [1.5, 7.01, 9.54]]}}, "density": {"method": "The volume that VASP's r²SCAN+rVV10 gave after the learned potential's quench.", "known_error": "It was 4% from the measured density (root mean square) in 45 oxide glasses and dense films.", "g_per_cm3": 2.71}, "thermal_conductivity": {"method": "Calculated by the harmonic theory of Allen and Feldman, in r²SCAN+rVV10 without spin, by our plane-wave PAW DFT code. That relaxed the cell's atoms again at its volume, to 0.003 eV/Å, and found its force constants by perturbation theory, at 500 eV and Γ. They were interpolated to 4×4×4 wavevectors, with the long-ranged forces of the Born charges. A mode's diffusivity sums its couplings to the others by the heat flux, and we gave that sum's delta function a Gaussian's standard deviation of 1.7 meV, which is four spacings of the lower half of the modes. The modes have Bose–Einstein statistics, and the structure is frozen at every temperature. Anharmonicity, the long free paths of sound waves, any electrons' heat and a film's interfaces are left out.", "known_error": "It usually reads low, and it failed its check on films. For about 55 bulk oxide glasses at room temperature, it gave a median 0.8 of the measured value, and 0.65 to 1.1 for eight in ten. About a quarter of those were measured as diffusivities, which we multiplied by our own heat capacities. For 19 oxide and nitride films the median was 0.8 too, but that range was 0.5 to 1.6, and it predicted the changes between one laboratory's films no better than assuming none. In–Zn and In–Ga–Zn oxides read 0.45 to 0.75, and no oxide of Hf or Zr could be checked. Other temperatures are nearly unchecked, and the cold values can be much lower still, as Si₃N₄'s was at 100 K.", "at_300_k_w_per_m_k": 1.13, "along_x_y_and_z_at_300_k_w_per_m_k": [1.13, 1.13, 1.12], "by_temperature_w_per_m_k": {"100 K": 0.457, "150 K": 0.704, "200 K": 0.888, "250 K": 1.02, "300 K": 1.13, "400 K": 1.26, "500 K": 1.35, "600 K": 1.4}}, "dielectric_response": {"method": "Perturbation theory in r²SCAN+rVV10 by our DFT code, on a shifted 2×2×2 mesh, with the ions' part from the harmonic modes at Γ. One soft mode can dominate that part in a cell.", "known_error": "These weren't themselves checked against measurements. In 356 oxide cells both constants were a median 2% above those of a method in VASP, whose static constant erred by about 25% against measured oxides. That one was 1.6 to 1.8 times too high for five of nine films with much La or Zr, and only 0.4 to 0.6 of the four highest measured constants, those of Nb₂O₅, SrTa₂O₆, LaLuO₃ and a bismuth borate.", "electronic_dielectric_constant": 3.21, "static_dielectric_constant": 7.67, "mean_born_charges_e": {"Al": 2.66, "B": 2.02, "Ca": 2.57, "N": -2.22, "O": -1.85, "Si": 3.23}}, "notes_on_the_results": {"caution": ["In this cell, as last relaxed in r²SCAN+rVV10 by our DFT code, boron has only two neighbours within 2 Å at 2 of 8 sites. The learned potential's fast quench often leaves such atoms, which a real glass needn't have. In r²SCAN+rVV10, cells with them typically have a harmonic mode at 1,800 to 2,100 cm⁻¹, which cells without them lack."]}, "run_times": ["r²SCAN+rVV10 relaxation, perturbation theory with a field and Allen–Feldman sums in our DFT code (99 atoms): 347 s on 16 vCPUs (AMD EPYC)."]}